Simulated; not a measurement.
{"material": "amorphous P₂O₅ on monolayer WSe₂", "family": "amorphous insulators on monolayer channels", "design": {"channel": "WSe2", "host": "P", "guest": null, "share": 0.3, "nitrogen": 0}, "what": "one periodic stack of amorphous P₂O₅ and monolayer WSe₂, with two interfaces", "formula": "W12H8O99P38Se24", "method": "A stack is periodic, with one perfect trigonal prismatic sheet of 12 formula units between the two faces of a film of the insulator. The film was melted and quenched alone by the learned potential PET-MAD, with every mass set to 25 u, and four hydrogens on each face, which extra anions balance (two H₂O in an oxide). Restraints kept it within 21 Å, the anions apart, and each hydrogen on an anion near its face. That potential, with D3's dispersion, laid the sheet on the film and set the stack's height. Then r²SCAN+rVV10 relaxed its atoms for up to about eight steps at Γ, and r²SCAN at one other k-point lined up the sheet and the film's middle by the potentials at their atoms. The insulator's edges are medians over 6 cells of the glass alone, which PET-MAD quenched and r²SCAN relaxed. They are from PBE0 with 1/ε∞ of exact exchange, in one snapshot of PET-MAD's zero-point and 300 K vibrations. The sheet is cut from the 2H crystal, as r²SCAN+rVV10 relaxes that. Its edges are the free sheet's in HSE06, each moved as spin–orbit coupling moves r²SCAN's. The code is our DFT code, but for the crystal, the spin–orbit shifts and the glass's ε∞, which are VASP's.", "check_against_measurements": {"summary": "This method failed its check, against 20 barriers for holes by photoemission on MoS₂ and WS₂ of one or more layers. A change of insulator was 1.31 eV off (root mean square), where 0.5 was allowed and predicting no change gives 1.28. The values were 1.0 eV off, and the worst, one each of TiO₂ and ZnO, 2.5 eV. Three changes of channel on silica were 0.95 eV off, against 0.57. Six conduction edges by internal photoemission were from 0.4 eV too low to 1.4 eV too high. These figures are from before hydrogen was tethered to the anions in the melt. The channel's gap, which the barrier for electrons subtracts, is unchecked, as are the density, the permittivity and the bonds.", "properties": {}}, "caveats": ["The barriers rest on the dipoles of the film's faces, which the potential and the assumed amount of hydrogen set, and the standard errors leave that out. The potential feels no long-range field, and nothing keeps a film unpolarised. So a stack's barriers are for the film's middle, between faces whose own can differ by 2 eV. An insulator that is grown on a sheet may meet it quite differently, and its screening of the sheet's gap isn't included.", "A stack has a gap if r²SCAN gives it over 0.3 eV at its one k-point. The others are averaged in, and the mean is unsound if they are the majority.", "By our own rule, a cell is partly crystallised if its cations' strongest Bragg peak is over half a perfect crystal's. Glassy ones have 0.15 to 0.4 of it, and some lie between.", "The hybrid's gaps of these glasses can miss those of real films by about 2 eV either way. Silica's is 9.9 eV against a measured 8.9 (Afanas'ev and Stesmans, 2000).", "The quick quench leaves defects in some films, such as molecules of water, or silicon with under four anions."], "this_stack": {"electron_barrier_ev": 0.978, "hole_barrier_ev": 6.168, "r2scan_gap_at_one_k_point_ev": 2.283}, "mean_of_all_stacks": {"electron_barrier_ev": 1.637, "hole_barrier_ev": 5.508, "percent_with_a_gap": 87.5}, "partly_crystallised": false, "strongest_bragg_peak_of_the_cations": 0.241, "closest_pair_across_without_hydrogen": {"atoms": "Se–O", "angstrom": 3.1}, "hydrogens_on_no_anion": 0, "quench_ps": 15.6, "structure_from_learned_potential": {"lattice_angstrom": [[11.424, 0.0, 0.0], [-5.712, 9.894, 0.0], [0.0, 0.0, 28.613]], "sites_fractional": [["W", 0.1579, 0.6583, 0.0505], ["Se", 0.8266, 0.3243, 0.9933], ["Se", 0.824, 0.325, 0.109], ["W", 0.3245, 0.9912, 0.0507], ["Se", 0.9916, 0.6583, 0.9918], ["Se", 0.991, 0.6585, 0.108], ["W", 0.1577, 0.1577, 0.0508], ["Se", 0.8238, 0.8244, 0.9921], ["Se", 0.824, 0.8241, 0.1084], ["W", 0.324, 0.4907, 0.0509], ["Se", 0.9908, 0.1571, 0.9931], ["Se", 0.9905, 0.1566, 0.1093], ["W", 0.4908, 0.8241, 0.0509], ["Se", 0.1577, 0.4906, 0.9928], ["Se", 0.1583, 0.4925, 0.1093], ["W", 0.4909, 0.3241, 0.0504], ["Se", 0.1586, 0.9919, 0.9923], ["Se", 0.1572, 0.9907, 0.1086], ["W", 0.6572, 0.6576, 0.0504], ["Se", 0.3242, 0.3243, 0.9925], ["Se", 0.3245, 0.3242, 0.1089], ["W", 0.8238, 0.9904, 0.0506], ["Se", 0.4902, 0.6573, 0.9933], ["Se", 0.4906, 0.657, 0.1088], ["W", 0.6578, 0.1577, 0.0506], ["Se", 0.3251, 0.8249, 0.9924], ["Se", 0.3241, 0.8245, 0.1088], ["W", 0.825, 0.4914, 0.0504], ["Se", 0.491, 0.1572, 0.9926], ["Se", 0.4914, 0.1583, 0.1087], ["W", 0.991, 0.8248, 0.0501], ["Se", 0.6583, 0.4908, 0.9925], ["Se", 0.6577, 0.4915, 0.108], ["W", 0.9919, 0.3244, 0.0515], ["Se", 0.6571, 0.9905, 0.9924], ["Se", 0.6583, 0.9917, 0.1084], ["O", 0.0773, 0.5823, 0.3871], ["O", 0.6561, 0.5565, 0.7645], ["O", 0.8997, 0.4578, 0.5966], ["O", 0.1786, 0.376, 0.7874], ["O", 0.8419, 0.6254, 0.2636], ["O", 0.6801, 0.3033, 0.9049], ["P", 0.486, 0.7956, 0.7466], ["O", 0.7652, 0.7811, 0.3414], ["O", 0.57, 0.3241, 0.7964], ["O", 0.9903, 0.2962, 0.5091], ["P", 0.8255, 0.7234, 0.3795], ["O", 0.8325, 0.7579, 0.5021], ["P", 0.895, 0.7645, 0.5466], ["O", 0.8194, 0.8746, 0.2447], ["O", 0.4857, 0.73, 0.8917], ["O", 0.4012, 0.648, 0.7468], ["O", 0.0676, 0.9866, 0.7964], ["O", 0.6817, 0.3184, 0.3218], ["O", 0.9785, 0.8158, 0.2088], ["O", 0.5703, 0.4196, 0.3752], ["O", 0.8873, 0.4226, 0.4676], ["O", 0.4093, 0.4047, 0.7794], ["P", 0.2966, 0.3843, 0.8175], ["O", 0.3206, 0.9976, 0.5966], ["O", 0.2574, 0.2731, 0.85], ["O", 0.7531, 0.5829, 0.8478], ["O", 0.0659, 0.0014, 0.4703], ["P", 0.1067, 0.2674, 0.5277], ["O", 0.0017, 0.3233, 0.6363], ["O", 0.5972, 0.8145, 0.2025], ["P", 0.1769, 0.5276, 0.4055], ["P", 0.4973, 0.6264, 0.8668], ["O", 0.03, 0.9035, 0.5584], ["P", 0.6321, 0.2224, 0.7926], ["P", 0.6922, 0.5329, 0.2444], ["O", 0.7612, 0.2728, 0.6524], ["O", 0.9914, 0.5449, 0.7672], ["P", 0.7207, 0.6504, 0.8109], ["P", 0.6161, 0.7624, 0.3403], ["O", 0.8903, 0.9257, 0.863], ["O", 0.4447, 0.118, 0.2492], ["O", 0.9395, 0.6538, 0.5502], ["P", 0.8606, 0.8261, 0.639], ["O", 0.529, 0.5276, 0.8945], ["O", 0.7722, 0.31, 0.8202], ["O", 0.9279, 0.9763, 0.6181], ["P", 0.1689, 0.1441, 0.4449], ["P", 0.3448, 0.1447, 0.28], ["O", 0.9798, 0.2306, 0.7379], ["O", 0.3577, 0.5283, 0.8401], ["O", 0.3793, 0.8594, 0.7459], ["O", 0.16, 0.8556, 0.7599], ["O", 0.2495, 0.1657, 0.2535], ["P", 0.5499, 0.5354, 0.3991], ["O", 0.0423, 0.6306, 0.2199], ["O", 0.8012, 0.7408, 0.5912], ["O", 0.5688, 0.1287, 0.8375], ["P", 0.6816, 0.9246, 0.6683], ["P", 0.1952, 0.7376, 0.3911], ["P", 0.9131, 0.379, 0.6404], ["O", 0.9308, 0.8527, 0.406], ["O", 0.2214, 0.304, 0.7074], ["O", 0.1782, 0.8362, 0.4171], ["P", 0.9154, 0.0703, 0.7311], ["O", 0.2969, 0.6866, 0.4077], ["O", 0.299, 0.1725, 0.4277], ["O", 0.9459, 0.4875, 0.6811], ["O", 0.3069, 0.8688, 0.2557], ["O", 0.5423, 0.8415, 0.6921], ["O", 0.3595, 0.1696, 0.6652], ["O", 0.4289, 0.4217, 0.6425], ["O", 0.8187, 0.9684, 0.4512], ["O", 0.5864, 0.3275, 0.6318], ["O", 0.1941, 0.4343, 0.3763], ["O", 0.5215, 0.0916, 0.6527], ["P", 0.6289, 0.2141, 0.621], ["O", 0.8342, 0.7823, 0.7881], ["O", 0.1328, 0.4699, 0.717], ["O", 0.4512, 0.4901, 0.4359], ["O", 0.6427, 0.1958, 0.572], ["O", 0.1719, 0.2522, 0.4802], ["P", 0.2088, 0.9799, 0.8022], ["P", 0.9221, 0.9319, 0.8137], ["O", 0.282, 0.933, 0.6825], ["O", 0.5167, 0.9758, 0.2063], ["O", 0.03, 0.281, 0.8851], ["O", 0.5893, 0.7536, 0.2861], ["O", 0.7354, 0.8168, 0.6657], ["O", 0.072, 0.7959, 0.2855], ["P", 0.9855, 0.7094, 0.239], ["O", 0.6295, 0.1754, 0.7456], ["O", 0.6469, 0.6328, 0.2246], ["O", 0.9986, 0.0256, 0.708], ["P", 0.0521, 0.0396, 0.5831], ["O", 0.1622, 0.6923, 0.7035], ["O", 0.1387, 0.4874, 0.458], ["O", 0.2045, 0.3685, 0.5585], ["O", 0.2535, 0.5661, 0.2527], ["O", 0.605, 0.6802, 0.8249], ["O", 0.7732, 0.1461, 0.8816], ["O", 0.5286, 0.3596, 0.7128], ["O", 0.701, 0.6437, 0.4141], ["O", 0.3172, 0.1017, 0.7796], ["O", 0.0489, 0.1105, 0.4075], ["O", 0.6094, 0.4861, 0.2921], ["P", 0.0221, 0.5937, 0.5743], ["O", 0.5919, 0.8817, 0.7795], ["P", 0.7044, 0.2274, 0.869], ["P", 0.587, 0.3659, 0.3268], ["O", 0.6852, 0.9879, 0.6242], ["O", 0.1836, 0.127, 0.6025], ["P", 0.0051, 0.4328, 0.4899], ["O", 0.6726, 0.4263, 0.2125], ["O", 0.5241, 0.6061, 0.3553], ["O", 0.5939, 0.855, 0.3677], ["O", 0.2423, 0.7825, 0.3373], ["O", 0.8767, 0.0206, 0.784], ["O", 0.9417, 0.7818, 0.6641], ["O", 0.7768, 0.0312, 0.7075], ["P", 0.0511, 0.547, 0.7225], ["O", 0.8834, 0.6468, 0.3599], ["O", 0.5369, 0.9912, 0.2977], ["O", 0.0096, 0.1151, 0.5455], ["P", 0.2219, 0.8623, 0.2982], ["P", 0.3643, 0.0415, 0.6437], ["P", 0.2482, 0.8368, 0.7248], ["O", 0.208, 0.919, 0.8469], ["O", 0.4312, 0.2552, 0.3168], ["P", 0.4641, 0.3244, 0.6585], ["P", 0.1366, 0.3408, 0.7331], ["O", 0.2723, 0.0101, 0.3142], ["P", 0.672, 0.7829, 0.2381], ["P", 0.5371, 0.4068, 0.7624], ["O", 0.069, 0.5384, 0.5317], ["P", 0.4722, 0.9928, 0.2544], ["O", 0.1295, 0.6776, 0.6061], ["P", 0.9417, 0.9745, 0.4361], ["H", 0.555, 0.9053, 0.2053], ["H", 0.1747, 0.5665, 0.2407], ["H", 0.9142, 0.8502, 0.2232], ["H", 0.2193, 0.4917, 0.2743], ["H", 0.0886, 0.2452, 0.8765], ["H", 0.8767, 0.1956, 0.883], ["H", 0.0671, 0.33, 0.9138], ["H", 0.6141, 0.5303, 0.885]]}, "structure_after_r2scan": {"lattice_angstrom": [[11.424, 0.0, 0.0], [-5.712, 9.894, 0.0], [0.0, 0.0, 28.613]], "sites_fractional": [["W", 0.151, 0.6354, 0.05], ["Se", 0.8195, 0.3014, 0.9921], ["Se", 0.8173, 0.3018, 0.1088], ["W", 0.3177, 0.9679, 0.05], ["Se", 0.9846, 0.6353, 0.9914], ["Se", 0.9839, 0.6354, 0.1079], ["W", 0.1517, 0.1346, 0.0504], ["Se", 0.8167, 0.8012, 0.9914], ["Se", 0.817, 0.8013, 0.1083], ["W", 0.317, 0.4666, 0.0506], ["Se", 0.9846, 0.134, 0.9924], ["Se", 0.9841, 0.1336, 0.1088], ["W", 0.4837, 0.8016, 0.0505], ["Se", 0.1502, 0.4667, 0.9922], ["Se", 0.1507, 0.4686, 0.1087], ["W", 0.4841, 0.3015, 0.0499], ["Se", 0.1515, 0.9685, 0.9915], ["Se", 0.1511, 0.9675, 0.1085], ["W", 0.6507, 0.6347, 0.0501], ["Se", 0.3172, 0.3012, 0.9916], ["Se", 0.3182, 0.3009, 0.1089], ["W", 0.8169, 0.9676, 0.05], ["Se", 0.4828, 0.6342, 0.993], ["Se", 0.4836, 0.6337, 0.1086], ["W", 0.6513, 0.1353, 0.05], ["Se", 0.3181, 0.8017, 0.9916], ["Se", 0.3169, 0.8013, 0.1088], ["W", 0.8182, 0.4681, 0.0498], ["Se", 0.4843, 0.1348, 0.9915], ["Se", 0.4844, 0.1354, 0.1083], ["W", 0.9841, 0.802, 0.0498], ["Se", 0.6515, 0.4684, 0.9918], ["Se", 0.6513, 0.4683, 0.108], ["W", 0.9839, 0.3006, 0.0508], ["Se", 0.6502, 0.9676, 0.9916], ["Se", 0.6516, 0.9694, 0.1081], ["O", 0.0756, 0.5792, 0.3823], ["O", 0.6683, 0.5604, 0.7631], ["O", 0.9118, 0.4676, 0.5962], ["O", 0.1943, 0.396, 0.7876], ["O", 0.8318, 0.6239, 0.2637], ["O", 0.6948, 0.3173, 0.8978], ["P", 0.5041, 0.8018, 0.7448], ["O", 0.7565, 0.7657, 0.3396], ["O", 0.5714, 0.3239, 0.7929], ["O", 0.9848, 0.3073, 0.5081], ["P", 0.82, 0.7241, 0.3811], ["O", 0.8461, 0.7584, 0.4995], ["P", 0.9069, 0.7783, 0.5451], ["O", 0.8041, 0.8696, 0.2456], ["O", 0.5087, 0.7422, 0.8914], ["O", 0.4234, 0.6542, 0.7415], ["O", 0.0747, 0.9836, 0.7959], ["O", 0.6683, 0.3204, 0.3307], ["O", 0.9679, 0.8162, 0.2089], ["O", 0.5464, 0.42, 0.3784], ["O", 0.8828, 0.4367, 0.4681], ["O", 0.4234, 0.4215, 0.7814], ["P", 0.3062, 0.3935, 0.8194], ["O", 0.3082, 0.9893, 0.6015], ["O", 0.2622, 0.2732, 0.8473], ["O", 0.7712, 0.5895, 0.8458], ["O", 0.064, 0.013, 0.4683], ["P", 0.1041, 0.2819, 0.5254], ["O", 0.9927, 0.3154, 0.636], ["O", 0.5767, 0.8049, 0.205], ["P", 0.1777, 0.5321, 0.4032], ["P", 0.5107, 0.6311, 0.8684], ["O", 0.0394, 0.9209, 0.5544], ["P", 0.6267, 0.2159, 0.789], ["P", 0.6794, 0.5294, 0.2474], ["O", 0.762, 0.2943, 0.653], ["O", 0.0152, 0.5441, 0.7672], ["P", 0.7311, 0.6535, 0.8104], ["P", 0.6155, 0.7662, 0.341], ["O", 0.8985, 0.9271, 0.8629], ["O", 0.4422, 0.122, 0.2509], ["O", 0.9526, 0.6712, 0.5555], ["P", 0.8747, 0.8455, 0.6367], ["O", 0.5338, 0.5235, 0.8934], ["O", 0.7716, 0.3031, 0.8123], ["O", 0.9514, 0.9978, 0.6178], ["P", 0.1569, 0.1553, 0.4414], ["P", 0.3395, 0.1504, 0.2784], ["O", 0.9959, 0.2397, 0.7393], ["O", 0.3659, 0.534, 0.8437], ["O", 0.3924, 0.8579, 0.7495], ["O", 0.1708, 0.8514, 0.7624], ["O", 0.2487, 0.1751, 0.2507], ["P", 0.5403, 0.5421, 0.4028], ["O", 0.0341, 0.6322, 0.2198], ["O", 0.8118, 0.7663, 0.5879], ["O", 0.5696, 0.1286, 0.835], ["P", 0.698, 0.9468, 0.6683], ["P", 0.1851, 0.7375, 0.3896], ["P", 0.917, 0.3853, 0.6402], ["O", 0.9176, 0.8629, 0.4051], ["O", 0.2359, 0.3029, 0.7123], ["O", 0.1579, 0.8239, 0.4189], ["P", 0.9287, 0.0793, 0.7325], ["O", 0.2921, 0.6918, 0.4062], ["O", 0.284, 0.1862, 0.4207], ["O", 0.9631, 0.4967, 0.6805], ["O", 0.2956, 0.8728, 0.2548], ["O", 0.5568, 0.8609, 0.6905], ["O", 0.359, 0.1716, 0.667], ["O", 0.4133, 0.4173, 0.6407], ["O", 0.8104, 0.9677, 0.4591], ["O", 0.5787, 0.3341, 0.6304], ["O", 0.2026, 0.4369, 0.3784], ["O", 0.5267, 0.102, 0.6499], ["P", 0.6317, 0.2298, 0.6201], ["O", 0.8404, 0.788, 0.7868], ["O", 0.1505, 0.4726, 0.7126], ["O", 0.4493, 0.5046, 0.4418], ["O", 0.6536, 0.2162, 0.5714], ["O", 0.166, 0.2644, 0.4779], ["P", 0.217, 0.9819, 0.8035], ["P", 0.9303, 0.9332, 0.8138], ["O", 0.3032, 0.9428, 0.6877], ["O", 0.5114, 0.9766, 0.208], ["O", 0.0316, 0.2861, 0.8851], ["O", 0.5775, 0.7487, 0.2883], ["O", 0.7508, 0.8385, 0.6632], ["O", 0.0606, 0.794, 0.2861], ["P", 0.9742, 0.7083, 0.2381], ["O", 0.6121, 0.1635, 0.742], ["O", 0.6322, 0.6266, 0.2267], ["O", 0.0065, 0.0308, 0.7077], ["P", 0.0664, 0.058, 0.5793], ["O", 0.1809, 0.6981, 0.7033], ["O", 0.1324, 0.4934, 0.456], ["O", 0.2012, 0.3852, 0.5558], ["O", 0.2414, 0.5943, 0.2679], ["O", 0.6124, 0.6778, 0.8242], ["O", 0.7764, 0.1466, 0.876], ["O", 0.5278, 0.372, 0.7108], ["O", 0.6955, 0.6455, 0.4156], ["O", 0.3234, 0.1003, 0.7788], ["O", 0.0271, 0.1178, 0.4085], ["O", 0.6057, 0.4936, 0.2974], ["P", 0.0343, 0.6042, 0.5746], ["O", 0.6125, 0.8841, 0.7773], ["P", 0.7108, 0.231, 0.8644], ["P", 0.5734, 0.3683, 0.3307], ["O", 0.7054, 0.016, 0.6251], ["O", 0.203, 0.1468, 0.5941], ["P", 0.0023, 0.4452, 0.4881], ["O", 0.6502, 0.4133, 0.2191], ["O", 0.5141, 0.6157, 0.3603], ["O", 0.6164, 0.8724, 0.3683], ["O", 0.2371, 0.7955, 0.3382], ["O", 0.8913, 0.0291, 0.7847], ["O", 0.9482, 0.7903, 0.6605], ["O", 0.7907, 0.0459, 0.7092], ["P", 0.0709, 0.5507, 0.7214], ["O", 0.8881, 0.6531, 0.3658], ["O", 0.5195, 0.9841, 0.2996], ["O", 0.0122, 0.1295, 0.5442], ["P", 0.2112, 0.8671, 0.2971], ["P", 0.3672, 0.0455, 0.6461], ["P", 0.2633, 0.8392, 0.7279], ["O", 0.2184, 0.9253, 0.8487], ["O", 0.4211, 0.2595, 0.3168], ["P", 0.4566, 0.3281, 0.6586], ["P", 0.1531, 0.3481, 0.7349], ["O", 0.2592, 0.0152, 0.3124], ["P", 0.6575, 0.777, 0.2388], ["P", 0.5432, 0.4145, 0.7616], ["O", 0.0727, 0.5525, 0.5293], ["P", 0.4635, 0.9922, 0.2551], ["O", 0.1462, 0.6808, 0.6058], ["P", 0.93, 0.9794, 0.438], ["H", 0.5448, 0.9006, 0.2062], ["H", 0.1739, 0.5829, 0.245], ["H", 0.9032, 0.8491, 0.2224], ["H", 0.223, 0.5038, 0.2741], ["H", 0.08, 0.2365, 0.8863], ["H", 0.8785, 0.1977, 0.8825], ["H", 0.0613, 0.3432, 0.9128], ["H", 0.6248, 0.5351, 0.8937]]}, "definitions": "The barrier for holes is the channel's valence edge less the insulator's, and that for electrons is the insulator's conduction edge less the channel's. By our own rule, the glass's valence edge passes over one filled level for every 20 anions, which in oxides usually puts it 0.2 to 0.7 eV under the highest, and with nitrogen can put it further. Its conduction edge passes over up to as many empty levels that are spread over fewer than ten atoms.", "run_times": ["r²SCAN and HSE06 on the channel in our DFT code, 2 runs (3 to 12 atoms): 24 to 45 s each on 16 vCPUs (AMD EPYC, Intel Xeon).", "melt, quench and vibrations of the glass with PET-MAD, 6 runs (112 atoms): 2,227 to 4,585 s each on 4 vCPUs (AMD EPYC).", "r²SCAN relaxation of the glass in our DFT code, 6 runs (112 atoms): 419 to 1,302 s each on 16 vCPUs (AMD EPYC, Intel Xeon).", "levels of the glass in our DFT code, once with HSE06 and twice with dielectric-dependent PBE0, 6 runs (112 atoms): 231 to 445 s each on 16 vCPUs (AMD EPYC, Intel Xeon).", "melt and quench of the film with PET-MAD, 16 runs (145 atoms): 1,246 to 2,628 s each on 4 vCPUs (AMD EPYC, Intel Xeon).", "relaxation of the sheet on the film with PET-MAD and D3, 16 runs (181 atoms): 452 to 1,243 s each on 4 vCPUs (AMD EPYC).", "r²SCAN+rVV10 relaxation of the stack in our DFT code, 16 runs (181 atoms): 85 to 375 s each on 16 vCPUs (AMD EPYC, Intel Xeon)."]}